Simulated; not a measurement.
{"formula": "Cr5Fe3", "space_group": "Cmmm", "property": "Bader charges", "method": {"name": "r²SCAN, with Bader's analysis of the density", "program": "our DFT code", "known_error": "In our tests on over 100 crystals, our DFT code's and VASP's mean charges of an element differed by 0.01 e in the median, and by about 0.3 e at most, in perchlorates, where our DFT code's match a calculation with all the electrons."}, "notes": ["Sites are numbered by element in the order of the structure's list, and are given only where an element's atoms differ by 0.05 e or more.", "A Bader charge is not an oxidation state: in a salt it's usually smaller, and in an alloy it also counts how the atoms share the space.", "Our own script averages the atoms' charges, and gives any maximum of the density on a bond between two like atoms of a non-metal or metalloid to those atoms.", "Electrons between the atoms, as in an electride, count as an atom's unless the density has a maximum there.", "The remaining notes are on the crystal's structure and ground state.", "r²SCAN puts the magnetic metals Cr, Fe and Co too low in energy beside many of their compounds, so one that has been made can seem unstable, most of all where that element is among its competing phases.", "r²SCAN can give a metal moments that are too large, or that the real one lacks, and can choose the wrong order."], "structure": {"cell": {"a": 2.945, "b": 4.195, "c": 16.329}, "sites": [["Cr", "2a", 0, 0, 0], ["Cr", "4k", 0, 0, 0.2562], ["Cr", "4l", 0, 0.5, 0.128], ["Fe", "2d", 0, 0, 0.5], ["Fe", "4l", 0, 0.5, 0.38]], "relaxed_in": "r²SCAN", "starting_structure": "a calculated one from the Alexandria database"}, "values": {"mean_charges_e": {"Cr": 0.05, "Fe": -0.08}, "charges_of_unlike_sites_e": {"Cr1": 0.0, "Cr2": 0.12, "Cr3": 0.0, "Fe1": 0.0, "Fe2": -0.13}, "mean_basin_volumes_Å3": {"Cr": 12.7, "Fe": 12.4}}, "ground_state": {"method": "r²SCAN", "program": "our DFT code", "energy_above_hull_meV_per_atom": 170, "magnetic_order": "antiferromagnetic"}, "run_times": {"this_property": ["Our DFT code, r²SCAN single point with Bader charges (16 atoms, 540 k-points, spin-polarised): 55 s on 16 vCPUs (AMD EPYC)."]}}